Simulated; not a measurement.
{"formula": "HfZr2Fe9", "space_group": "R-3m", "property": "relaxed structure and formation energy", "method": {"name": "r²SCAN", "program": "dft", "known_error": "On magnetic metals in our tests, it missed measured formation enthalpies by 0.08 eV per atom and volumes by 2% on average. Its competing phases and elements may have used any of our builds. Put on one zero, their energies agreed within 0.13 meV per atom in nine of ten, but about one magnetic run in fifty ended in another state."}, "notes": ["A learned potential took the relaxation's first steps, and DFT finished it. No distortion of lower symmetry was looked for, except any that an order of spins or orbitals brings, so the crystal may be unstable against one.", "The values with spin–orbit coupling rest on a further run, with no atom moved and the spins started along c. All the others leave it out.", "The hull is built from a list of measured and predicted phases of these elements, in the same method. Most of those were relaxed by a learned potential and then loosely by DFT, which in a few left the potential's cell as it was.", "In our tests the cohesive energies of 22 transition metals missed by 0.4 eV per atom on average, and a compound carries its elements' errors in proportion.", "The states at the Fermi level are averaged over about 0.1 eV.", "A label such as Fe1 counts that element's sites, in the structure's order.", "The formation energy is relative to hcp Hf, ω-Zr (lower in r²SCAN than its usual form) and ferromagnetic bcc Fe.", "Our list of phases has no other structure of this formula, so none was compared.", "r²SCAN puts the magnetic metals Cr, Fe and Co too low in energy beside many of their compounds, so one that has been made can seem unstable, most of all where that element is among its competing phases. In our tests, the formation energies of CoSb, Co₂P, Zr₂Co, HfCo₂, FeGe, FeSi and Cr₃Si lay about 0.1 to 0.2 eV per atom above measured ones, but those of Pt's alloys with Cr or Fe (CrPt₃, FePt, FePt₃ and Fe₃Pt) lay about as far below.", "r²SCAN can give a metal moments that are too large, or that the real one lacks, and can choose the wrong order."], "structure": {"cell": {"a": 4.954, "c": 23.991}, "sites": [["Hf", "3a", 0, 0, 0], ["Zr", "6c", 0, 0, 0.1416], ["Fe", "3b", 0, 0, 0.5], ["Fe", "6c", 0, 0, 0.333], ["Fe", "18h", 0.166, 0.834, 0.2504]], "relaxed_in": "r²SCAN", "before_relaxation": {"source": "a calculated one from the Alexandria database", "space_group": "R-3m", "cell": {"a": 4.908, "c": 23.952}, "sites": [["Hf", "3a", 0, 0, 0], ["Zr", "6c", 0, 0, 0.1413], ["Fe", "3b", 0, 0, 0.5], ["Fe", "6c", 0, 0, 0.333], ["Fe", "18h", 0.1656, 0.8344, 0.2501]]}}, "values": {"formation_energy_eV_per_atom": -0.132, "energy_above_hull_meV_per_atom": 39, "cohesive_energy_eV_per_atom": 5.11, "band_gap_eV": 0.0, "states_at_fermi_level_per_eV_per_atom": 0.4, "unenhanced_sommerfeld_coefficient_mJ_per_K2_per_mol_of_atoms": 0.95, "density_g_per_cm3": 8.44, "volume_Å3_per_atom": 14.16, "magnetic_order": "ferrimagnetic", "kind_of_order_is_decided_in_this_method": true, "net_moment_μB_per_formula_unit": 18.02, "formation_energy_with_spin_orbit_eV_per_atom": -0.132, "band_gap_with_spin_orbit_eV": 0.0, "states_at_fermi_level_with_spin_orbit_per_eV_per_atom": 0.41, "dimensions_of_bonding": 3, "is_polar": false, "nearest_neighbours_Å": {"Fe–Fe": 2.44, "Zr–Fe": 2.85, "Hf–Fe": 2.86}, "neighbours": {"Hf": "18 Fe (6 at 2.86 and 12 at 3.18 Å) and 2 Zr at 3.40 Å", "Zr": "12 Fe (6 at 2.85, 3 at 2.92 and 3 at 2.98 Å), 3 Zr at 3.10 Å and 1 Hf at 3.40 Å", "Fe1": "6 Fe at 2.47 Å and 6 Zr at 2.92 Å [icosahedron]", "Fe2": "9 Fe (3 at 2.44, 3 at 2.46 and 3 at 2.86 Å) and 3 Hf at 2.86 Å", "Fe3": "7 Fe at 2.44 to 2.49 Å, 3 Zr (2 at 2.85 and 1 at 2.98 Å) and 2 Hf at 3.18 Å [icosahedron]"}, "lowest_mixture_of_other_formulas": [{"formula": "ZrFe5", "space_group": "F-43m", "share_of_atoms": 0.5, "formation_energy_eV_per_atom": -0.113, "structure_is_by_analogy": true}, {"formula": "HfFe2", "space_group": "Fd-3m", "share_of_atoms": 0.25, "formation_energy_eV_per_atom": -0.256, "structure_is_from": "the Materials Project"}, {"formula": "ZrFe2", "space_group": "Fd-3m", "share_of_atoms": 0.25, "formation_energy_eV_per_atom": -0.199, "structure_is_from": "the Materials Project"}], "energy_above_that_mixture_meV_per_atom": 39}, "notes_on_the_results": {"notes": ["The relaxed crystal is itself among the listed phases, one from Alexandria."]}, "run_times": {"relaxation_and_ground_state": ["The learned potential PET-OMat, first guess at the structure, which DFT may not use (12 atoms): 9 s on 4 vCPUs (Intel Xeon).", "r²SCAN single point, 3 runs (12 atoms, spin-polarised): from 28 s to 53 s (both of those: 256 k-points, light settings) on 4 vCPUs, summing to 1.9 min.", "r²SCAN relaxation, 4 runs (spin-polarised, 6 steps): from 30 s (12 atoms, 256 k-points) to 2.2 min (24 atoms, 128 k-points) on 4 vCPUs, summing to 5.6 min.", "r²SCAN single point, 21 runs: from 8 s (12 atoms, 256 k-points, light settings) to 11 min (12 atoms, 256 k-points, spin-polarised, light settings) on 4 vCPUs, summing to 27 min.", "r²SCAN single point with band energies (12 atoms, 500 k-points, bands at 150 k-points, spin-polarised): 78 s on 4 vCPUs (AMD EPYC).", "r²SCAN single point with density of states (12 atoms, 108 k-points, 864-point k-mesh for the density of states, spin-polarised): 27 s on 4 vCPUs (Intel Xeon Platinum 8488C).", "r²SCAN+SOC single point with density of states (12 atoms, 108 k-points, 864-point k-mesh for the density of states): 3.8 min on 4 vCPUs (Intel Xeon Platinum 8488C).", "Together these used 2.7 vCPU-hours."]}}